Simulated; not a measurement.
{"material": "amorphous Bi₆₄Ba₃₆ oxide", "family": "optical oxide films and glasses", "design": {"base": "Bi", "second": "Ba", "second_percent": 36, "third": null, "third_percent": 0, "fourth": null, "fourth_percent": 0}, "nominal_atomic_percent": {"Ba": 15.52, "Bi": 27.59, "O": 56.9}, "method": "One cell of this glass, which learned potentials quenched from the melt and DFT then relaxed. One cell's values scatter about the glass's. Springs kept the hot anions from pairing. So fast a quench leaves more disorder than a real glass has, and the composition may really crystallise or unmix. VASP then calculated the cells in r²SCAN+rVV10 at one k-point, without spin. A cell counts as relaxed if no force is over 0.15 eV/Å. A learned potential proposes how the ions follow a strain or a field, and directions in which it slides are pinned. That can leave one cell's modulus a fifth too high. The moduli are Voigt's averages, an upper bound. Neighbours are counted within 1.32 times the cation's usual distance to its three nearest anions, and their means are over the cations. The mean bond length averages each kind of bond's median. The formation energy is from the elements' crystals and molecules, whose runs had their own cutoff and k-meshes, with no correction. The electrons' responses are plain r²SCAN's. The spectrum is of independent electrons on a finer mesh, with the empty bands raised by HSE06's shift. Tauc's line is fitted where α is 30,000 to 200,000 per cm, and no gap is given where it ends well below the cells' lowest transitions. The index is at 633 nm, from ε∞ in a finite field, with that spectrum's dispersion.", "check_against_measurements": {"summary": "Against measurements on dense films and bulk glasses of oxides and oxynitrides, this method's mean error, and its root-mean-square error in a change, were: density 1% low and 5% (45 cases); Young's modulus 18% low and 21% (29 cases); index 1% high and 3% (34 cases); dielectric constant κ 3% low and 37% (76 cases); Tauc gap 13% low and 23% (31 cases, and 1 with no value). Over amorphous materials of all sorts, they were 1% high and 2% for 50 bond lengths, and 1% high and 13% for 53 coordination numbers. No formation energy or thermal conductivity was compared.", "properties": {"density": {"bar": "met", "least_change_taken_as_resolved": "12%"}, "Young's modulus": {"bar": "missed, with an error in a change of 21% (23% among films), against a bar of 11% and 64% for predicting no change", "least_change_taken_as_resolved": "26%"}, "refractive index": {"bar": "missed, with an error in a change of 4.1% among films, against a bar of 3.5% and 19% for predicting no change", "least_change_taken_as_resolved": "7%"}, "dielectric constant κ": {"bar": "missed, with an error in a change of 37% (45% among films), against a bar of 15% and 90% for predicting no change", "least_change_taken_as_resolved": "57%"}, "Tauc gap": {"bar": "missed, with an error in a change of 23%, against a bar of 9% and 39% for predicting no change", "least_change_taken_as_resolved": "26%"}, "mean bond length": {"bar": "missed, with an error in a change of 2.7% among films, against a bar of 2% and 22% for predicting no change", "least_change_taken_as_resolved": "4%"}, "mean coordination number": {"bar": "missed, with an error in a change of 13% (15% among films), against a bar of 10% and 69% for predicting no change", "least_change_taken_as_resolved": "17%"}}}, "atoms_in_the_cell": {"Ba": 16, "Bi": 28, "O": 58}, "density_g_per_cm3": 6.844, "youngs_modulus_gpa": 36.916, "mean_coordination": 5.023, "mean_bond_length_angstrom": 2.447, "formation_energy_ev_per_atom": -1.82, "bulk_modulus_gpa": 25.986, "shear_modulus_gpa": 14.612, "failures": [], "structure_from_the_learned_potential": {"cubic_cell_side_angstrom": 13.228, "positions_angstrom": {"Ba": [[0.104, 1.535, 13.206], [3.424, 4.115, 0.459], [0.289, 8.672, 11.43], [2.612, 3.28, 6.388], [0.417, 9.948, 7.005], [1.203, 4.521, 10.466], [2.853, 10.303, 1.197], [7.438, 10.588, 0.982], [10.532, 2.046, 10.127], [5.633, 10.563, 4.538], [2.789, 6.341, 4.277], [10.234, 11.43, 4.975], [10.128, 5.028, 2.584], [7.169, 8.776, 9.833], [5.96, 2.01, 6.825], [7.131, 0.648, 10.984]], "Bi": [[9.338, 1.375, 0.685], [4.927, 0.108, 0.538], [10.559, 11.604, 8.91], [4.247, 11.057, 10.94], [3.061, 1.436, 3.015], [2.696, 12.832, 5.903], [11.575, 4.843, 12.603], [5.784, 4.321, 10.216], [5.661, 3.792, 3.348], [5.456, 7.214, 1.924], [10.848, 11.745, 12.325], [9.941, 2.477, 6.018], [12.243, 7.64, 4.515], [7.403, 4.247, 0.133], [4.271, 9.383, 7.59], [5.968, 6.629, 6.084], [7.184, 0.16, 3.354], [3.544, 1.807, 10.437], [13.095, 2.758, 3.851], [0.764, 12.082, 10.354], [3.655, 7.528, 11.838], [0.625, 6.784, 1.399], [12.613, 0.57, 7.194], [12.663, 5.098, 6.659], [3.426, 6.223, 8.275], [9.421, 7.678, 12.872], [7.353, 11.955, 7.959], [11.459, 9.451, 1.515]], "O": [[9.436, 8.731, 1.475], [5.672, 4.741, 1.518], [2.137, 2.439, 11.827], [5.04, 9.22, 2.468], [3.877, 4.368, 9.192], [0.593, 4.5, 4.91], [7.997, 11.503, 3.638], [8.157, 3.304, 1.804], [8.73, 2.591, 12.277], [6.193, 0.104, 5.153], [11.323, 9.339, 12.661], [8.562, 5.93, 0.671], [12.958, 11.978, 12.191], [0.138, 7.146, 6.288], [13.207, 10.392, 9.502], [0.992, 4.605, 7.89], [6.404, 2.535, 9.192], [1.482, 2.513, 2.171], [4.643, 5.743, 11.832], [11.853, 3.735, 1.1], [11.753, 7.005, 1.584], [2.96, 13.179, 1.344], [2.276, 10.606, 11.576], [10.971, 0.762, 5.488], [10.991, 3.717, 4.74], [2.48, 7.014, 10.143], [5.39, 7.076, 8.345], [3.453, 6.682, 1.77], [7.798, 8.76, 12.285], [3.417, 10.8, 6.249], [6.192, 10.025, 7.307], [11.155, 2.84, 7.629], [0.77, 7.796, 3.461], [12.137, 0.017, 9.427], [4.783, 2.166, 1.988], [9.0, 10.795, 7.458], [5.605, 12.368, 2.385], [12.357, 3.354, 11.377], [12.039, 9.599, 5.014], [3.689, 0.998, 7.047], [4.902, 11.195, 12.95], [4.982, 2.919, 11.576], [1.189, 12.453, 7.259], [5.575, 6.194, 3.898], [11.668, 11.843, 7.119], [4.46, 8.11, 5.85], [9.12, 13.199, 8.966], [10.696, 11.528, 1.151], [4.865, 8.881, 10.805], [7.854, 13.187, 0.212], [0.933, 1.576, 5.24], [3.617, 3.704, 3.88], [0.145, 5.985, 12.383], [10.836, 0.681, 12.488], [4.359, 0.13, 11.31], [6.994, 11.34, 9.895], [4.618, 5.104, 6.406], [0.914, 8.676, 0.648]]}}, "structure_relaxed_by_dft": {"cubic_cell_side_angstrom": 12.962, "positions_angstrom": {"Ba": [[0.165, 1.264, 12.913], [3.267, 3.94, 0.459], [0.264, 8.436, 11.063], [2.482, 3.1, 6.237], [0.446, 9.825, 6.612], [1.136, 4.356, 10.355], [2.783, 10.114, 1.1], [7.194, 10.386, 0.989], [10.266, 2.005, 9.906], [5.548, 10.199, 4.527], [2.738, 6.194, 4.224], [10.349, 11.671, 4.082], [9.714, 5.112, 2.666], [7.259, 8.528, 9.53], [5.894, 2.118, 6.772], [7.077, 0.699, 10.855]], "Bi": [[9.238, 1.451, 0.876], [4.729, 0.131, 0.466], [10.48, 11.35, 8.693], [4.317, 10.857, 10.528], [2.844, 1.349, 2.988], [2.964, 12.571, 5.922], [11.209, 4.619, 12.462], [5.781, 4.365, 10.027], [5.531, 3.653, 3.31], [5.326, 7.011, 1.794], [10.592, 11.489, 12.18], [9.722, 2.563, 5.851], [11.865, 7.53, 4.413], [7.198, 4.154, 0.127], [4.181, 8.992, 7.589], [5.941, 6.356, 6.018], [6.726, 0.24, 3.355], [3.532, 1.792, 10.105], [12.686, 2.758, 3.691], [0.906, 11.766, 10.053], [3.654, 7.455, 11.537], [0.648, 6.52, 1.378], [12.477, 0.633, 7.03], [12.319, 5.059, 6.694], [3.247, 5.953, 8.067], [9.26, 7.579, 12.655], [7.249, 11.6, 7.851], [11.468, 9.17, 1.507]], "O": [[9.322, 8.633, 1.535], [5.464, 4.613, 1.48], [2.123, 2.294, 11.579], [4.897, 9.014, 2.41], [3.838, 4.178, 9.049], [0.467, 4.445, 4.972], [7.822, 11.446, 3.69], [7.884, 3.221, 1.882], [8.77, 2.743, 12.193], [5.562, 0.052, 5.104], [11.098, 9.149, 12.384], [8.21, 5.914, 0.73], [12.69, 11.661, 11.835], [12.898, 7.155, 6.27], [12.935, 10.167, 9.107], [1.13, 4.61, 7.808], [6.653, 2.617, 9.028], [1.313, 2.468, 2.05], [4.612, 5.638, 11.649], [11.433, 3.572, 1.287], [11.476, 6.809, 1.581], [2.703, 12.896, 1.155], [2.234, 10.26, 11.182], [10.983, 1.292, 4.766], [10.457, 4.285, 4.99], [2.411, 6.804, 9.912], [5.336, 6.764, 8.181], [3.277, 6.517, 1.681], [7.691, 8.737, 12.002], [3.36, 10.475, 6.217], [6.094, 9.675, 7.272], [11.029, 2.722, 7.448], [0.721, 7.607, 3.43], [12.032, 0.155, 9.131], [4.677, 2.031, 1.945], [8.77, 10.174, 7.852], [5.312, 12.02, 2.314], [12.076, 3.17, 11.238], [11.744, 9.578, 4.626], [3.725, 0.973, 7.304], [4.842, 10.9, 12.578], [5.002, 2.84, 11.313], [1.254, 12.25, 7.168], [5.513, 6.011, 3.78], [11.218, 11.861, 6.721], [4.386, 7.799, 5.761], [8.946, 12.868, 8.819], [10.792, 11.419, 1.311], [4.875, 8.652, 10.338], [7.651, 0.097, 0.418], [1.031, 1.483, 4.8], [3.427, 3.541, 3.769], [0.091, 5.785, 12.215], [10.565, 0.68, 12.248], [4.401, 0.109, 10.975], [6.662, 11.19, 9.815], [4.689, 4.7, 6.251], [0.825, 8.44, 0.603]]}}, "run_times": ["melt and quench on the learned potential PET-MAD-S 1.6 (with VASP's single points, to correct its pressure), 6 runs (100 to 102 atoms): 5,436 to 10,843 s each on 4 vCPUs (AMD EPYC, Intel Xeon).", "r²SCAN+rVV10 relaxation in VASP, 6 runs (100 to 102 atoms): 1,799 to 8,851 s each on 16 vCPUs (AMD EPYC, Intel Xeon).", "r²SCAN response to a field in VASP, 2 runs (100 to 102 atoms): 1,272 to 1,905 s each on 16 vCPUs (Intel Xeon).", "r²SCAN+rVV10 force constants in VASP, 2 runs (100 to 102 atoms): 708 to 1,559 s each on 16 vCPUs (AMD EPYC).", "r²SCAN+rVV10 elastic constants in VASP, 3 runs (100 to 102 atoms): 1,352 to 2,783 s each on 16 vCPUs (AMD EPYC).", "HSE06 levels in VASP, 2 runs (100 to 102 atoms): 464 to 488 s each on 16 vCPUs (AMD EPYC, Intel Xeon).", "r²SCAN optical spectrum in VASP, 2 runs (100 to 102 atoms): 1,042 to 1,261 s each on 16 vCPUs (Intel Xeon).", "r²SCAN+rVV10 elastic constants in VASP, with no result: 1,834 s on 16 vCPUs (AMD EPYC)."]}